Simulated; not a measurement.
{"formula": "K3NbSe4", "space_group": "Pnma", "property": "point defect", "of": {"defect": "Mn on Nb's site"}, "method": {"name": "DD-RSH-CAM supercell at one k-point, with the atoms held where r²SCAN+rVV10 left them after a search in PBEsol, and corrected for its size", "program": "VASP 6.6.1, with our DFT code for the band gap and the permittivities, and pydefect 0.10.1 for the correction", "known_error": "Only four levels of V to Ni in semiconductors were checked, which were 0.5 eV from measured ones on average and up to 1.2."}, "notes": ["Charges from +2 to −4 were calculated, in a supercell of 64 atoms whose images lie 13.6 Å apart. There, at one mean-value k-point, away from Γ, VASP relaxed 42 defect structures with PBEsol, and then, with r²SCAN+rVV10, the best at each charge that the defect held. A relaxation stops, often at its first step in the second functional, once it is predicted to gain under 4 meV more in the first or 8 meV in the second, and that gain is counted. One that runs out of steps may have up to 50 meV left. The size correction (after Kumagai and Oba) uses a static permittivity of 6.9 to 10.8 by axis.", "Only the nearest neighbours are listed, so longer bonds may be left out.", "The remaining notes are on the crystal's structure and ground state.", "The gap in r²SCAN+rVV10 is typically 20 to 30% too narrow, by our tests."], "caution": "Some of these results are doubtful; see the notes after them.", "structure": {"cell": {"a": 9.597, "b": 11.005, "c": 9.659}, "sites": [["K", "4c", 0.1298, 0.25, 0.0886], ["K", "8d", 0.0562, 0.5457, 0.2923], ["Nb", "4c", 0.2122, 0.25, 0.5156], ["Se", "4c", 0.19, 0.25, 0.7624], ["Se", "4c", 0.4824, 0.25, 0.0848], ["Se", "8d", 0.1657, 0.5698, 0.9479]], "relaxed_in": "r²SCAN+rVV10", "starting_structure": "a calculated one from the Materials Project"}, "values": {"host_band_gap_eV": 3.59, "stable_charges": null, "transition_levels": [{"charges": "+1/0", "above_valence_band_eV": null, "below_conduction_band_eV": null}, {"charges": "0/-1", "above_valence_band_eV": null, "below_conduction_band_eV": null}, {"charges": "-1/-2", "above_valence_band_eV": null, "below_conduction_band_eV": null}, {"charges": "-2/-3", "above_valence_band_eV": null, "below_conduction_band_eV": null}]}, "ground_state": {"method": "r²SCAN+rVV10", "program": "our DFT code", "energy_above_hull_meV_per_atom": 0, "magnetic_order": "none"}, "notes_on_the_results": {"notes": ["VASP then ran DD-RSH-CAM on eight of the defect's structures and on the perfect cell, with the atoms held. Those are the states that were stable in r²SCAN or might become so, with any other spin that lay lowest in PBEsol but that neither of the two could hold, and the hybrid hasn't tested any other charge. The valence-band top is the perfect cell's highest level, moved by r²SCAN's step from its k-point to the true top, and the gap of 3.6 eV is DD-RSH-CAM's by our DFT code. DD-RSH-CAM's share of exact exchange falls from 100% at short range to 24% at long range, which is the inverse of the crystal's electronic permittivity, and is half way between at 0.4 Å. Where a band edge is made of d levels whose shell isn't full, DD-RSH-CAM's gap can be far too wide: by 1 to 3 eV in the monoxides from MnO to NiO (Liu et al., 2020, J. Phys.: Condens. Matter 32, 015502). In our tests it is 0.7 eV too wide in TiO₂, whose shell is empty, and in LiCoO₂, whose cobalt has no moment, it is 6.5 eV where HSE06 gives 4.2.", "As the Fermi level rises through the gap, the defect's charge seems to go from +1 to 0, then −1, then −2, then −3. (+1/0) isn't settled, and came out 0.25 eV above the valence-band top and 3.33 eV below the conduction-band bottom. (0/−1) isn't settled, and came out 0.96 eV above the valence-band top and 2.63 eV below the conduction-band bottom. (−1/−2) isn't settled, and came out 2.02 eV above the valence-band top and 1.57 eV below the conduction-band bottom. (−2/−3) isn't settled, and came out 2.73 eV above the valence-band top and 0.86 eV below the conduction-band bottom.", "Counting from the valence-band top, the study from r²SCAN+rVV10's energies, in HSE06's gap of 2.7 eV, has (0/−1) at 1.54 eV; (−1/−2) at 2.19 eV. That puts (0/−1) 1.12 eV and (−1/−2) 0.46 eV below HSE06's conduction-band bottom.", "At a charge of +1, with one unpaired electron and 64% of the atoms' spin on one Mn, it has 4 Se at 2.21 to 2.24 Å, where Nb had 4 Se at 2.40 Å. At a charge of 0, with two unpaired electrons and 72% of the atoms' spin on one Mn, it has 4 Se at 2.24 Å, where Nb had 4 Se at 2.40 Å. At a charge of −1, with three unpaired electrons and 80% of the atoms' spin on one Mn, it has 4 Se at 2.31 to 2.33 Å, where Nb had 4 Se at 2.40 Å. At a charge of −2, with four unpaired electrons and 89% of the atoms' spin on one Mn, it has 4 Se at 2.40 to 2.44 Å, where Nb had 4 Se at 2.40 Å. At a charge of −3, with five unpaired electrons and 98% of the atoms' spin on one Mn, it has 4 Se at 2.51 Å, where Nb had 4 Se at 2.40 Å.", "At a charge of +1, DD-RSH-CAM leaves a force of 2.4 eV/Å, net of any in the perfect cell, on an atom, so that state might gain up to some tenths of an eV by relaxing.", "At a charge of −3 at least one starting structure didn't settle, or rearranged the whole cell, and is left out. Where Mn has a partly filled d or f shell, its levels are less sure, since its structures and spins come from semilocal functionals, and a hybrid too can misplace such a shell. At a charge of +1 and 0 the host's own atoms have taken moments in the hybrid, which the runs without spin lack. That can make it far too stable, so these levels and energies can't be trusted."]}, "run_times": {"this_property": ["Our DFT code, r²SCAN DFPT permittivity and Born charges with their ground state (32 atoms, 3×3×3 k-mesh, further k-points of its own for the field's response): 2.6 min on 16 vCPUs (Intel Xeon).", "Our DFT code, RPA@r²SCAN dielectric matrix at one q-point with its ground state (32 atoms, 1 k-point, 4,256 empty bands, 100 eV screening cutoff): 6.0 min on 16 vCPUs (Intel Xeon).", "Our DFT code, DD-RSH-CAM single point (32 atoms, 4 k-points): 2.7 min on 32 vCPUs (AMD EPYC).", "Our DFT code, r²SCAN single point (32 atoms, 8 k-points): 24 s on 4 vCPUs (AMD EPYC).", "Our DFT code, r²SCAN single point (32 atoms, 36 k-points): 13 s on 16 vCPUs (AMD EPYC).", "Our DFT code, r²SCAN single point with band energies, 2 runs (32 atoms): 9 s (3×3×3 k-mesh, bands at 4 k-points) and 27 s (8 k-points, bands at 46 k-points) on 16 vCPUs (AMD EPYC).", "Our DFT code, r²SCAN single point with band energies (32 atoms, 8 k-points, bands at 4 k-points): 27 s on 4 vCPUs (AMD EPYC).", "Our DFT code, HSE06 single point (32 atoms, 4 k-points): 3.0 min on 32 vCPUs (Intel Xeon).", "Our DFT code, r²SCAN DFPT Γ-point phonons, permittivity and Born charges with their ground state (32 atoms, 3×3×3 k-mesh, further k-points of its own for the field's response): 7.2 min on 16 vCPUs (Intel Xeon).", "pydefect, finite-size charge corrections, 52 runs: 2 to 7 s each on 4 vCPUs, summing to 2.3 min.", "Its runs, timed or not, include those on the perfect crystal, and the semilocal search for the defect's structures."]}}